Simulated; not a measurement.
{"material": "amorphous Sc₀.₉Mg₀.₁O₁.₂₄N₀.₁₄ on GaP", "family": "amorphous insulators on silicon, germanium and other cubic channels", "design": {"channel": "GaP", "host": "Sc", "guest": "Mg", "share": 0.1, "nitrogen": 0.1}, "what": "one periodic stack of amorphous Sc₀.₉Mg₀.₁O₁.₂₄N₀.₁₄ and GaP(001), with two interfaces", "formula": "Ga48Mg5Sc48N8O77P40", "method": "A stack is periodic, with two abrupt interfaces on GaP(001), and has no native oxide, interlayer, hydrogen or fixed charge. Both of the channel's faces end in Ga. The insulator has just enough extra anions to take the electrons of the faces' cut bonds. The insulator was melted and quenched between the faces by the learned potential PET-MAD, with every mass set to 25 u, under restraints that keep the channel whole, its back bonds free of anions, the anions apart and the film unpolarised. Then r²SCAN relaxed it for up to about eight steps at one k-point, with the channel's inner planes held, and lined up the two sides by the potentials at their atoms. The insulator's edges are medians over 6 cells of the glass alone, which PET-MAD quenched and r²SCAN relaxed. They are from PBE0 with 1/ε∞ of exact exchange, in one snapshot of PET-MAD's zero-point and 300 K vibrations. The channel's edges are HSE06's at r²SCAN's lattice, with the valence edge raised as spin–orbit coupling raises r²SCAN's. The code is our DFT code, but for the channel's lattice and spin–orbit shift and the glass's ε∞, which are VASP's.", "check_against_measurements": {"summary": "This method failed its check, against internal photoemission from one group on 12 channels and photoemission from seven groups on silicon. Between channels, a change in the insulator's conduction edge over the channel's valence edge was 0.68 eV off (root mean square), where 0.5 was allowed and predicting no change gives 0.70. A change of insulator was 0.69 eV off for electrons, against 0.64, and 0.87 for holes, against 0.92. Without silica, both were about twice as far off as predicting no change. Against internal photoemission, the conduction edges of insulators other than silica lay 0.5 eV too low on silicon, on average, and 0.5 eV too high on germanium. Barriers for holes were 0.7 eV too high on average, and Al₂O₃'s and HfO₂'s on silicon 0.9 to 2.3 eV too high. Nine of the alloy channels weren't compared, SiGe among them. The channel's gap, which the barrier for electrons subtracts, is unchecked, as are the density, the permittivity and the bonds.", "properties": {}}, "caveats": ["The potential feels no long-range field, and it sets where the ions near the interface end up, and so the interface's dipole. Melting eight pairs again in r²SCAN moved their mean barriers by up to 0.7 eV, and the standard errors leave that out.", "A stack has a gap if r²SCAN gives it over 0.3 eV at its one k-point. The others are averaged in, and the mean is unsound if they are the majority.", "By our own rule, a cell is partly crystallised if its cations' strongest Bragg peak is over half a perfect crystal's. Glassy ones have 0.15 to 0.4 of it, and some lie between.", "The hybrid's gaps of these glasses can miss those of real films by about 2 eV either way. Silica's is 9.9 eV against a measured 8.9 (Afanas'ev and Stesmans, 2000)."], "this_stack": {"electron_barrier_ev": 1.23, "hole_barrier_ev": 1.342, "r2scan_gap_at_one_k_point_ev": 1.976}, "mean_of_all_stacks": {"electron_barrier_ev": 1.197, "hole_barrier_ev": 1.375, "percent_with_a_gap": 100.0}, "partly_crystallised": false, "strongest_bragg_peak_of_the_cations": 0.346, "mean_atom_of_the_channel_faces": {"bonds_to_insulator_anions": 1.938, "bonds_to_insulator_cations": 0.062, "bonds_along_the_face": 0.0, "share_with_under_four_bonds": 0.062}, "largest_force_left_ev_angstrom": 0.095, "quench_ps": 13.8, "structure_from_learned_potential": {"lattice_angstrom": [[10.9, 0.0, 0.0], [0.0, 10.9, 0.0], [0.0, 0.0, 31.224]], "sites_fractional": [["Ga", 0.0221, 0.0068, 0.4363], ["Ga", 0.2351, 0.2304, 0.4329], ["Ga", 0.0199, 0.4968, 0.4362], ["Ga", 0.2369, 0.7226, 0.4389], ["Ga", 0.4608, 0.9652, 0.4446], ["Ga", 0.7869, 0.2739, 0.4391], ["Ga", 0.5122, 0.4944, 0.4377], ["Ga", 0.7292, 0.7287, 0.4367], ["P", 0.1273, 0.3701, 0.3903], ["P", 0.3749, 0.1126, 0.3948], ["P", 0.1288, 0.8664, 0.3929], ["P", 0.3737, 0.6112, 0.3954], ["P", 0.6317, 0.3649, 0.3953], ["P", 0.8795, 0.1233, 0.3946], ["P", 0.6182, 0.8761, 0.3986], ["P", 0.88, 0.6252, 0.3949], ["Ga", 0.9977, 0.2473, 0.3484], ["Ga", 0.2489, 0.9966, 0.349], ["Ga", 0.999, 0.7515, 0.3491], ["Ga", 0.2503, 0.4982, 0.3485], ["Ga", 0.4993, 0.2437, 0.3509], ["Ga", 0.7471, 0.0002, 0.3516], ["Ga", 0.4983, 0.7466, 0.3517], ["Ga", 0.7492, 0.4988, 0.3502], ["P", 0.125, 0.125, 0.3055], ["P", 0.375, 0.375, 0.3055], ["P", 0.125, 0.625, 0.3055], ["P", 0.375, 0.875, 0.3055], ["P", 0.625, 0.125, 0.3055], ["P", 0.875, 0.375, 0.3055], ["P", 0.625, 0.625, 0.3055], ["P", 0.875, 0.875, 0.3055], ["Ga", 0.0, 0.0, 0.2618], ["Ga", 0.25, 0.25, 0.2618], ["Ga", 0.0, 0.5, 0.2618], ["Ga", 0.25, 0.75, 0.2618], ["Ga", 0.5, 0.0, 0.2618], ["Ga", 0.75, 0.25, 0.2618], ["Ga", 0.5, 0.5, 0.2618], ["Ga", 0.75, 0.75, 0.2618], ["P", 0.125, 0.375, 0.2182], ["P", 0.375, 0.125, 0.2182], ["P", 0.125, 0.875, 0.2182], ["P", 0.375, 0.625, 0.2182], ["P", 0.625, 0.375, 0.2182], ["P", 0.875, 0.125, 0.2182], ["P", 0.625, 0.875, 0.2182], ["P", 0.875, 0.625, 0.2182], ["Ga", 0.0, 0.25, 0.1745], ["Ga", 0.25, 0.0, 0.1745], ["Ga", 0.0, 0.75, 0.1745], ["Ga", 0.25, 0.5, 0.1745], ["Ga", 0.5, 0.25, 0.1745], ["Ga", 0.75, 0.0, 0.1745], ["Ga", 0.5, 0.75, 0.1745], ["Ga", 0.75, 0.5, 0.1745], ["P", 0.125, 0.125, 0.1309], ["P", 0.375, 0.375, 0.1309], ["P", 0.125, 0.625, 0.1309], ["P", 0.375, 0.875, 0.1309], ["P", 0.625, 0.125, 0.1309], ["P", 0.875, 0.375, 0.1309], ["P", 0.625, 0.625, 0.1309], ["P", 0.875, 0.875, 0.1309], ["Ga", 0.0, 0.0011, 0.0848], ["Ga", 0.2533, 0.251, 0.088], ["Ga", 0.999, 0.4995, 0.0895], ["Ga", 0.249, 0.7526, 0.0861], ["Ga", 0.5023, 0.0049, 0.0867], ["Ga", 0.7552, 0.2439, 0.0833], ["Ga", 0.5059, 0.4992, 0.0842], ["Ga", 0.7493, 0.7466, 0.087], ["P", 0.1262, 0.3777, 0.048], ["P", 0.388, 0.1413, 0.0431], ["P", 0.1338, 0.8849, 0.0401], ["P", 0.3704, 0.6284, 0.037], ["P", 0.6443, 0.3837, 0.0399], ["P", 0.8803, 0.1129, 0.0342], ["P", 0.6322, 0.8789, 0.0416], ["P", 0.8808, 0.6245, 0.0458], ["Ga", 0.0165, 0.2573, 0.9987], ["Ga", 0.2553, 0.0295, 0.9998], ["Ga", 0.007, 0.7463, 0.0028], ["Ga", 0.2081, 0.5236, 1.0], ["Ga", 0.5228, 0.2606, 0.9964], ["Ga", 0.7794, 0.9541, 0.9881], ["Ga", 0.4567, 0.8076, 0.0086], ["Ga", 0.8024, 0.4844, 0.995], ["Sc", 0.1229, 0.1437, 0.6746], ["O", 0.2138, 0.7864, 0.826], ["O", 0.5345, 0.0183, 0.7462], ["Sc", 0.3488, 0.6761, 0.8573], ["O", 0.4859, 0.9181, 0.6744], ["N", 0.9553, 0.9243, 0.4839], ["O", 0.0014, 0.9953, 0.6739], ["Sc", 0.9712, 0.7359, 0.4842], ["O", 0.2677, 0.0266, 0.6552], ["Sc", 0.7626, 0.9811, 0.8708], ["O", 0.9756, 0.71, 0.6918], ["Sc", 0.1184, 0.9398, 0.8047], ["Mg", 0.8296, 0.0502, 0.5058], ["O", 0.6367, 0.3523, 0.902], ["O", 0.3853, 0.6763, 0.6428], ["O", 0.9553, 0.1368, 0.5473], ["Mg", 0.8046, 0.754, 0.6797], ["O", 0.5404, 0.4831, 0.6225], ["O", 0.5999, 0.0618, 0.871], ["Sc", 0.4879, 0.5734, 0.6835], ["O", 0.5053, 0.2467, 0.5716], ["Sc", 0.102, 0.2394, 0.7693], ["Sc", 0.0987, 0.8485, 0.7039], ["O", 0.768, 0.4497, 0.5554], ["O", 0.1639, 0.1595, 0.9723], ["O", 0.7436, 0.9226, 0.6904], ["Sc", 0.0133, 0.7331, 0.6108], ["O", 0.3495, 0.5631, 0.8052], ["Sc", 0.8008, 0.391, 0.814], ["Sc", 0.1962, 0.6045, 0.665], ["O", 0.4675, 0.7037, 0.7309], ["O", 0.252, 0.91, 0.7443], ["Sc", 0.8931, 0.0864, 0.6096], ["N", 0.1186, 0.6117, 0.4693], ["O", 0.7425, 0.1579, 0.7189], ["O", 0.7894, 0.7104, 0.4985], ["Sc", 0.5308, 0.0296, 0.9324], ["Sc", 0.3672, 0.0264, 0.7132], ["Mg", 0.713, 0.5809, 0.7453], ["Sc", 0.719, 0.5468, 0.6192], ["Sc", 0.2349, 0.4242, 0.8383], ["O", 0.6722, 0.6237, 0.6818], ["O", 0.9989, 0.2309, 0.6317], ["O", 0.0558, 0.3843, 0.5435], ["Sc", 0.7761, 0.7958, 0.5598], ["Mg", 0.2906, 0.5103, 0.7485], ["O", 0.9661, 0.6548, 0.7972], ["Sc", 0.3333, 0.7571, 0.7724], ["Sc", 0.6671, 0.555, 0.5151], ["O", 0.4589, 0.7779, 0.8193], ["Sc", 0.7986, 0.281, 0.9204], ["N", 0.6388, 0.2838, 0.8109], ["N", 0.0378, 0.735, 0.5449], ["O", 0.2571, 0.1797, 0.728], ["O", 0.8971, 0.3968, 0.4651], ["O", 0.2011, 0.43, 0.9516], ["Sc", 0.1194, 0.3616, 0.6099], ["Sc", 0.438, 0.6237, 0.5835], ["Mg", 0.61, 0.6927, 0.8389], ["O", 0.9945, 0.197, 0.7195], ["O", 0.5, 0.6121, 0.8874], ["O", 0.8696, 0.1278, 0.8937], ["O", 0.1129, 0.5571, 0.6075], ["Sc", 0.6282, 0.0664, 0.6754], ["N", 0.4902, 0.0242, 0.4987], ["Sc", 0.5315, 0.2347, 0.8678], ["O", 0.6222, 0.1535, 0.966], ["Sc", 0.3663, 0.3075, 0.6972], ["O", 0.4347, 0.0033, 0.5867], ["O", 0.6228, 0.6635, 0.565], ["O", 0.8277, 0.7014, 0.6156], ["Sc", 0.045, 0.9337, 0.5421], ["O", 0.9956, 0.911, 0.756], ["Sc", 0.359, 0.1595, 0.6128], ["O", 0.9919, 0.8776, 0.8439], ["O", 0.4376, 0.3697, 0.9609], ["Sc", 0.1422, 0.5645, 0.5384], ["Sc", 0.3912, 0.3524, 0.5314], ["Sc", 0.8834, 0.032, 0.7239], ["O", 0.6994, 0.9258, 0.9359], ["O", 0.7149, 0.1323, 0.6204], ["O", 0.1433, 0.3143, 0.8828], ["O", 0.7854, 0.0037, 0.7976], ["O", 0.4047, 0.1535, 0.9126], ["O", 0.6627, 0.5404, 0.8049], ["Sc", 0.3524, 0.8647, 0.6287], ["Sc", 0.0428, 0.4806, 0.9195], ["O", 0.1246, 0.1182, 0.8171], ["Sc", 0.5916, 0.8422, 0.7274], ["O", 0.2804, 0.2906, 0.4861], ["O", 0.5191, 0.4446, 0.496], ["O", 0.4, 0.3487, 0.8452], ["O", 0.9349, 0.911, 0.5933], ["Sc", 0.274, 0.2711, 0.9323], ["O", 0.2012, 0.0242, 0.54], ["O", 0.9488, 0.6341, 0.9015], ["O", 0.9407, 0.2735, 0.8015], ["O", 0.1893, 0.6595, 0.7313], ["O", 0.8501, 0.462, 0.7441], ["O", 0.7256, 0.9631, 0.5473], ["O", 0.1118, 0.1377, 0.46], ["O", 0.3196, 0.5149, 0.5517], ["O", 0.4723, 0.4268, 0.7374], ["O", 0.0942, 0.6272, 0.9745], ["Sc", 0.0499, 0.6998, 0.8514], ["O", 0.1668, 0.4092, 0.7779], ["O", 0.7109, 0.575, 0.9529], ["O", 0.7386, 0.756, 0.7528], ["O", 0.8919, 0.3737, 0.8751], ["O", 0.2526, 0.2631, 0.5706], ["O", 0.1696, 0.7893, 0.6452], ["O", 0.044, 0.4583, 0.6868], ["O", 0.3349, 0.8426, 0.4663], ["Sc", 0.8801, 0.3304, 0.5275], ["Sc", 0.8513, 0.8186, 0.8005], ["Sc", 0.516, 0.4302, 0.7997], ["Sc", 0.3528, 0.9225, 0.5271], ["Sc", 0.5548, 0.491, 0.9302], ["Sc", 0.8961, 0.3493, 0.6928], ["O", 0.3906, 0.9246, 0.9726], ["N", 0.9139, 0.3705, 0.9659], ["Sc", 0.1465, 0.1988, 0.523], ["Sc", 0.5751, 0.0745, 0.5508], ["O", 0.3148, 0.4833, 0.6856], ["O", 0.2383, 0.2748, 0.6496], ["Sc", 0.9995, 0.2132, 0.8578], ["Sc", 0.6096, 0.2988, 0.6241], ["O", 0.8897, 0.8276, 0.9703], ["O", 0.7621, 0.2111, 0.4938], ["O", 0.7673, 0.3888, 0.6476], ["O", 0.1814, 0.5719, 0.8725], ["N", 0.7551, 0.7913, 0.8594], ["Sc", 0.7994, 0.7269, 0.9195], ["N", 0.4892, 0.2034, 0.6637], ["Sc", 0.6636, 0.1254, 0.7773], ["O", 0.6209, 0.6145, 0.4545], ["O", 0.358, 0.7806, 0.5683], ["Sc", 0.0088, 0.5761, 0.7392]]}, "structure_after_r2scan": {"lattice_angstrom": [[10.9, 0.0, 0.0], [0.0, 10.9, 0.0], [0.0, 0.0, 31.224]], "sites_fractional": [["Ga", 0.0146, 0.0074, 0.4358], ["Ga", 0.2318, 0.2308, 0.4325], ["Ga", 0.0153, 0.5006, 0.4365], ["Ga", 0.2303, 0.7245, 0.4404], ["Ga", 0.4586, 0.963, 0.4471], ["Ga", 0.7811, 0.2776, 0.437], ["Ga", 0.5035, 0.4955, 0.4384], ["Ga", 0.7242, 0.7282, 0.4366], ["P", 0.1252, 0.3727, 0.3907], ["P", 0.3744, 0.1118, 0.396], ["P", 0.126, 0.8682, 0.3932], ["P", 0.3683, 0.614, 0.3959], ["P", 0.6248, 0.3675, 0.3949], ["P", 0.8757, 0.1255, 0.3936], ["P", 0.6145, 0.8765, 0.3988], ["P", 0.8767, 0.6268, 0.3945], ["Ga", 0.9979, 0.2479, 0.3484], ["Ga", 0.2489, 0.9964, 0.3496], ["Ga", 0.9985, 0.7513, 0.3492], ["Ga", 0.2495, 0.4981, 0.3485], ["Ga", 0.4975, 0.2423, 0.3509], ["Ga", 0.7453, 0.9993, 0.3515], ["Ga", 0.4967, 0.746, 0.3519], ["Ga", 0.7472, 0.4987, 0.3504], ["P", 0.125, 0.125, 0.3055], ["P", 0.375, 0.375, 0.3055], ["P", 0.125, 0.625, 0.3055], ["P", 0.375, 0.875, 0.3055], ["P", 0.625, 0.125, 0.3055], ["P", 0.875, 0.375, 0.3055], ["P", 0.625, 0.625, 0.3055], ["P", 0.875, 0.875, 0.3055], ["Ga", 0.0, 0.0, 0.2618], ["Ga", 0.25, 0.25, 0.2618], ["Ga", 0.0, 0.5, 0.2618], ["Ga", 0.25, 0.75, 0.2618], ["Ga", 0.5, 0.0, 0.2618], ["Ga", 0.75, 0.25, 0.2618], ["Ga", 0.5, 0.5, 0.2618], ["Ga", 0.75, 0.75, 0.2618], ["P", 0.125, 0.375, 0.2182], ["P", 0.375, 0.125, 0.2182], ["P", 0.125, 0.875, 0.2182], ["P", 0.375, 0.625, 0.2182], ["P", 0.625, 0.375, 0.2182], ["P", 0.875, 0.125, 0.2182], ["P", 0.625, 0.875, 0.2182], ["P", 0.875, 0.625, 0.2182], ["Ga", 0.0, 0.25, 0.1745], ["Ga", 0.25, 0.0, 0.1745], ["Ga", 0.0, 0.75, 0.1745], ["Ga", 0.25, 0.5, 0.1745], ["Ga", 0.5, 0.25, 0.1745], ["Ga", 0.75, 0.0, 0.1745], ["Ga", 0.5, 0.75, 0.1745], ["Ga", 0.75, 0.5, 0.1745], ["P", 0.125, 0.125, 0.1309], ["P", 0.375, 0.375, 0.1309], ["P", 0.125, 0.625, 0.1309], ["P", 0.375, 0.875, 0.1309], ["P", 0.625, 0.125, 0.1309], ["P", 0.875, 0.375, 0.1309], ["P", 0.625, 0.625, 0.1309], ["P", 0.875, 0.875, 0.1309], ["Ga", 0.9988, 0.002, 0.0848], ["Ga", 0.2521, 0.2521, 0.0878], ["Ga", 0.9977, 0.5003, 0.0893], ["Ga", 0.2474, 0.7545, 0.0859], ["Ga", 0.5007, 0.0057, 0.0865], ["Ga", 0.7532, 0.245, 0.0835], ["Ga", 0.5034, 0.5013, 0.0844], ["Ga", 0.7475, 0.7478, 0.0871], ["P", 0.1234, 0.3775, 0.0478], ["P", 0.3862, 0.1421, 0.0427], ["P", 0.1314, 0.8863, 0.04], ["P", 0.3675, 0.6289, 0.0373], ["P", 0.6396, 0.3844, 0.0408], ["P", 0.877, 0.115, 0.0351], ["P", 0.6289, 0.8792, 0.042], ["P", 0.8774, 0.6247, 0.0459], ["Ga", 0.0101, 0.2599, 0.9984], ["Ga", 0.2509, 0.0329, 0.9993], ["Ga", 0.0026, 0.7479, 0.0029], ["Ga", 0.2045, 0.5244, 0.0002], ["Ga", 0.516, 0.2653, 0.9959], ["Ga", 0.7761, 0.9569, 0.9896], ["Ga", 0.4543, 0.8072, 0.0079], ["Ga", 0.7926, 0.4865, 0.9955], ["Sc", 0.096, 0.1369, 0.6737], ["O", 0.1908, 0.7924, 0.8299], ["O", 0.5137, 0.0265, 0.7485], ["Sc", 0.3256, 0.6814, 0.8608], ["O", 0.4664, 0.9289, 0.6777], ["N", 0.9428, 0.9249, 0.4825], ["O", 0.9924, 0.9802, 0.6818], ["Sc", 0.9605, 0.7373, 0.4851], ["O", 0.2485, 0.0275, 0.6555], ["Sc", 0.7526, 0.9828, 0.8716], ["O", 0.9582, 0.6944, 0.6962], ["Sc", 0.0951, 0.9448, 0.8081], ["Mg", 0.8128, 0.05, 0.5027], ["O", 0.6213, 0.3603, 0.9018], ["O", 0.4136, 0.7009, 0.6408], ["O", 0.9412, 0.1365, 0.5428], ["Mg", 0.7879, 0.7525, 0.6853], ["O", 0.5252, 0.4858, 0.6223], ["O", 0.5903, 0.067, 0.8739], ["Sc", 0.4654, 0.5836, 0.6835], ["O", 0.4875, 0.2462, 0.5725], ["Sc", 0.076, 0.2456, 0.7685], ["Sc", 0.0821, 0.8354, 0.71], ["O", 0.7574, 0.4503, 0.5539], ["O", 0.1577, 0.1621, 0.9723], ["O", 0.7234, 0.9259, 0.6928], ["Sc", 0.9993, 0.7438, 0.6126], ["O", 0.3269, 0.5659, 0.8086], ["Sc", 0.7724, 0.3959, 0.8176], ["Sc", 0.1313, 0.5828, 0.6718], ["O", 0.4477, 0.7077, 0.7331], ["O", 0.233, 0.9117, 0.7472], ["Sc", 0.8628, 0.0868, 0.602], ["N", 0.1108, 0.6153, 0.4707], ["O", 0.7248, 0.1653, 0.7199], ["O", 0.7782, 0.7129, 0.4994], ["Sc", 0.527, 0.0346, 0.9345], ["Sc", 0.3438, 0.0327, 0.7154], ["Mg", 0.6842, 0.5854, 0.7487], ["Sc", 0.7033, 0.5492, 0.6234], ["Sc", 0.2117, 0.4307, 0.8406], ["O", 0.6563, 0.6183, 0.6843], ["O", 0.982, 0.2138, 0.6269], ["O", 0.0443, 0.3828, 0.5408], ["Sc", 0.7602, 0.7933, 0.561], ["Mg", 0.2699, 0.5145, 0.7506], ["O", 0.9412, 0.6545, 0.8038], ["Sc", 0.3108, 0.7585, 0.7757], ["Sc", 0.6562, 0.5568, 0.5153], ["O", 0.4361, 0.78, 0.822], ["Sc", 0.7785, 0.2797, 0.923], ["N", 0.6126, 0.2867, 0.8124], ["N", 0.0208, 0.7398, 0.5467], ["O", 0.2314, 0.1854, 0.7281], ["O", 0.8903, 0.3996, 0.4632], ["O", 0.1889, 0.43, 0.9524], ["Sc", 0.0982, 0.3501, 0.6063], ["Sc", 0.4267, 0.6305, 0.5829], ["Mg", 0.5864, 0.6958, 0.8427], ["O", 0.9698, 0.1924, 0.7192], ["O", 0.4767, 0.6212, 0.8918], ["O", 0.8551, 0.1317, 0.8951], ["O", 0.0809, 0.5471, 0.6093], ["Sc", 0.6063, 0.0712, 0.6773], ["N", 0.4936, 0.0143, 0.502], ["Sc", 0.515, 0.2381, 0.8702], ["O", 0.6231, 0.1678, 0.964], ["Sc", 0.337, 0.3156, 0.6969], ["O", 0.4187, 0.001, 0.5886], ["O", 0.6102, 0.6694, 0.5643], ["O", 0.8116, 0.7089, 0.6176], ["Sc", 0.0312, 0.94, 0.5418], ["O", 0.9726, 0.9026, 0.7608], ["Sc", 0.338, 0.1589, 0.6142], ["O", 0.9672, 0.8864, 0.848], ["O", 0.4255, 0.3732, 0.9621], ["Sc", 0.1275, 0.5664, 0.5413], ["Sc", 0.3767, 0.3552, 0.5332], ["Sc", 0.8655, 0.027, 0.7264], ["O", 0.6931, 0.9285, 0.9379], ["O", 0.6853, 0.1334, 0.6198], ["O", 0.1211, 0.3197, 0.884], ["O", 0.7644, 0.0039, 0.7988], ["O", 0.395, 0.1538, 0.9164], ["O", 0.6321, 0.5438, 0.808], ["Sc", 0.3343, 0.8642, 0.6306], ["Sc", 0.0293, 0.4848, 0.9221], ["O", 0.0986, 0.126, 0.8163], ["Sc", 0.5688, 0.8504, 0.73], ["O", 0.2736, 0.29, 0.4861], ["O", 0.503, 0.4532, 0.4974], ["O", 0.3758, 0.3521, 0.8512], ["O", 0.9388, 0.9214, 0.5973], ["Sc", 0.2619, 0.2747, 0.9308], ["O", 0.1891, 0.0245, 0.5371], ["O", 0.9319, 0.6387, 0.9068], ["O", 0.9124, 0.2793, 0.8006], ["O", 0.163, 0.6587, 0.7383], ["O", 0.8183, 0.4639, 0.7502], ["O", 0.7293, 0.9729, 0.553], ["O", 0.1058, 0.1387, 0.4577], ["O", 0.3014, 0.5148, 0.5548], ["O", 0.4343, 0.4241, 0.7411], ["O", 0.0912, 0.6293, 0.9752], ["Sc", 0.0272, 0.7087, 0.8568], ["O", 0.1359, 0.4194, 0.7804], ["O", 0.6957, 0.5785, 0.9553], ["O", 0.7181, 0.7588, 0.7539], ["O", 0.8685, 0.3754, 0.8759], ["O", 0.2363, 0.2595, 0.57], ["O", 0.1557, 0.772, 0.6505], ["O", 0.0147, 0.4468, 0.6965], ["O", 0.3313, 0.8429, 0.4672], ["Sc", 0.8682, 0.3323, 0.5247], ["Sc", 0.8297, 0.8173, 0.8025], ["Sc", 0.4872, 0.4317, 0.8026], ["Sc", 0.3426, 0.9225, 0.5286], ["Sc", 0.5395, 0.4958, 0.9317], ["Sc", 0.8557, 0.3432, 0.7014], ["O", 0.3881, 0.9267, 0.9733], ["N", 0.9034, 0.3721, 0.9665], ["Sc", 0.1346, 0.1997, 0.5204], ["Sc", 0.5638, 0.0733, 0.5565], ["O", 0.2887, 0.4997, 0.6848], ["O", 0.2127, 0.2765, 0.6493], ["Sc", 0.9759, 0.2229, 0.8578], ["Sc", 0.5872, 0.3024, 0.6254], ["O", 0.8831, 0.8305, 0.9719], ["O", 0.7522, 0.2139, 0.491], ["O", 0.7478, 0.3878, 0.6503], ["O", 0.1598, 0.5773, 0.8753], ["N", 0.7358, 0.7914, 0.862], ["Sc", 0.7814, 0.7319, 0.923], ["N", 0.4645, 0.2095, 0.6652], ["Sc", 0.645, 0.1297, 0.7787], ["O", 0.6199, 0.6095, 0.4532], ["O", 0.3278, 0.7802, 0.5689], ["Sc", 0.9874, 0.5634, 0.7503]]}, "definitions": "The barrier for holes is the channel's valence edge less the insulator's, and that for electrons is the insulator's conduction edge less the channel's. By our own rule, the glass's valence edge passes over one filled level for every 20 anions, which in oxides usually puts it 0.2 to 0.7 eV under the highest, and with nitrogen can put it further. Its conduction edge passes over up to as many empty levels that are spread over fewer than ten atoms.", "run_times": ["r²SCAN and HSE06 on the channel's crystal in our DFT code (8 atoms): 15 s on 16 vCPUs (AMD EPYC).", "melt, quench and vibrations of the glass with PET-MAD, 6 runs (114 atoms): 1,962 to 2,820 s each on 4 vCPUs (AMD EPYC).", "r²SCAN relaxation of the glass in our DFT code, 6 runs (114 atoms): 216 to 716 s each on 16 vCPUs (Intel Xeon).", "levels of the glass in our DFT code, once with HSE06 and twice with dielectric-dependent PBE0, 6 runs (114 atoms): 264 to 464 s each on 16 vCPUs (AMD EPYC).", "melt and quench of the insulator on the channel with PET-MAD, 10 runs (226 atoms): 591 to 1,302 s each on 16 vCPUs (AMD EPYC, Intel Xeon).", "r²SCAN relaxation of the stack in our DFT code, 10 runs (226 atoms): 147 to 537 s each on 16 vCPUs (Intel Xeon)."]}